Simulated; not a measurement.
{"formula": "Ca2FeO3Br", "space_group": "P4/nmm", "property": "effective masses", "method": {"name": "r²SCAN+U+rVV10 without spin–orbit coupling or phonons, as the bare bands' conductivity masses, averaged over each edge's carriers at 300 K", "program": "The DFT code and BoltzTraP2 26.3.1"}, "notes": ["A carrier's mass is the harmonic mean over directions.", "The distance to the next band is the least at one k-point, among the states within 0.1 eV of the edge.", "The masses are averaged over magnetic domains.", "The moments are held in their order, which a real crystal may have lost at 300 K. Another order, even of nearly the same energy, can halve or double a heavy mass.", "Values are capped at 50 mₑ. A heavier mass is only rough, and the interpolation's noise can make it far too light.", "These masses can depend strongly on the U, and with the same U two codes differed by a quarter in one of our tests. Real carriers in such a crystal may hop as small polarons, which are left out.", "The remaining notes are on the crystal's structure and ground state.", "In our tests on oxides, the gap in r²SCAN with a U missed measured ones by 0.5 eV on average, and was about as often too wide as too narrow.", "r²SCAN+U+rVV10 can choose the wrong magnetic order, or give one to a crystal that really has none."], "caution": "Some of these results are doubtful; see the notes after them.", "values": {"electron_mass_mₑ": 20, "electron_masses_by_direction_mₑ": {"in the ab plane": 13, "along c": "over 50"}, "electron_density_of_states_mass_mₑ": 15, "effective_density_of_conduction_states_at_300_K_per_cm3": 1.4e+21, "distance_to_the_next_conduction_band_of_its_spin_eV": 0.0, "hole_mass_mₑ": 1.4, "hole_masses_by_direction_mₑ": {"in the ab plane": 0.95, "along c": "over 50"}, "hole_density_of_states_mass_mₑ": 3.8, "effective_density_of_valence_states_at_300_K_per_cm3": 1.9e+20, "distance_to_the_next_valence_band_of_its_spin_eV": 0.0}, "structure": {"origin_choice": 2, "cell": {"a": 3.828, "c": 14.702}, "sites": [["Ca", "2c", 0.25, 0.25, 0.0873], ["Ca", "2c", 0.25, 0.25, 0.314], ["Fe", "2c", 0.25, 0.25, 0.8081], ["O", "2c", 0.25, 0.25, 0.9366], ["O", "4f", 0.75, 0.25, 0.2146], ["Br", "2c", 0.25, 0.25, 0.5926]], "relaxed_in": "r²SCAN+U+rVV10 (U = 2.5 eV on Fe)", "starting_structure": "a calculated one from the Materials Cloud three-dimensional crystals database, as copied in the data set Massive Atomic Diversity"}, "ground_state": {"method": "r²SCAN+U+rVV10", "program": "dft", "energy_above_hull_meV_per_atom": 0, "magnetic_order": "antiferromagnetic"}, "notes_on_the_results": {"notes": ["Electrons: 13.4 mₑ in the ab plane and over 2500 along c, with a harmonic mean of 20.1. Their density-of-states mass, with all bands and valleys, is 14.6 mₑ. At the edge's own wavevector, the next band of its spin lies 0.08 eV higher. Among the states within 0.1 eV of the edge, that vertical distance falls to zero.", "Holes: 0.95 mₑ in the ab plane and 180 along c, with a harmonic mean of 1.43. Their density-of-states mass, with all bands and valleys, is 3.80 mₑ. At the edge's own wavevector, the next band of its spin lies 0.03 eV lower. Among the states within 0.1 eV of the edge, that vertical distance falls to zero.", "The magnetic cell is twice as large as the crystal's primitive cell. That folds the bands, so the next band can be the same one, brought from another wavevector."], "on_the_method": {"known_error": "We have no test on magnets or on bands as narrow as its electrons', whose masses depend strongly on the functional and the U, and whose real carriers often hop as small polarons."}}, "run_times": {"this_property": ["r²SCAN+U+rVV10 single point with band energies, 5 runs (28 atoms, 100 k-points, spin-polarised): from 36 s (bands at 38 k-points) to 2.3 min (bands at 320 k-points) on 16 vCPUs (AMD EPYC), summing to 6.3 min.", "BoltzTraP2, band interpolation and Boltzmann transport (28 atoms, 18 bands, 413 irreducible k-points): 5 s on 4 vCPUs (Intel Xeon).", "Together these used 1.7 vCPU-hours."]}}